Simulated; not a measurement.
{"material": "amorphous Nd₀.₆Al₀.₄O₁.₅ on InAlAs₂", "family": "amorphous insulators on silicon, germanium and other cubic channels", "design": {"channel": "InAlAs2", "host": "Nd", "guest": "Al", "share": 0.4, "nitrogen": 0}, "what": "one periodic stack of amorphous Nd₀.₆Al₀.₄O₁.₅ and InAlAs₂(001), with two interfaces", "formula": "Al47In24Nd35As40O99", "method": "A stack is periodic, with two abrupt interfaces on InAlAs₂(001), and has no native oxide, interlayer, hydrogen or fixed charge. Both of the channel's faces end in Al and In. The insulator has just enough extra anions to take the electrons of the faces' cut bonds. The channel is an unstrained, ordered cell of eight atoms, and not a random alloy. The insulator was melted and quenched between the faces by the learned potential PET-MAD, with every mass set to 25 u, under restraints that keep the channel whole, its back bonds free of anions, the anions apart and the film unpolarised. Then r²SCAN relaxed it for up to about eight steps at one k-point, with the channel's inner planes held, and lined up the two sides by the potentials at their atoms. The insulator's edges are medians over 6 cells of the glass alone, which PET-MAD quenched and r²SCAN relaxed. They are from PBE0 with 1/ε∞ of exact exchange, in one snapshot of PET-MAD's zero-point and 300 K vibrations. The channel's edges are HSE06's at r²SCAN's lattice, with the valence edge raised as spin–orbit coupling raises r²SCAN's. The code is our DFT code, but for the channel's lattice and spin–orbit shift and the glass's ε∞, which are VASP's.", "check_against_measurements": {"summary": "This method failed its check, against internal photoemission from one group on 12 channels and photoemission from seven groups on silicon. Between channels, a change in the insulator's conduction edge over the channel's valence edge was 0.68 eV off (root mean square), where 0.5 was allowed and predicting no change gives 0.70. A change of insulator was 0.69 eV off for electrons, against 0.64, and 0.87 for holes, against 0.92. Without silica, both were about twice as far off as predicting no change. Against internal photoemission, the conduction edges of insulators other than silica lay 0.5 eV too low on silicon, on average, and 0.5 eV too high on germanium. Barriers for holes were 0.7 eV too high on average, and Al₂O₃'s and HfO₂'s on silicon 0.9 to 2.3 eV too high. Nine of the alloy channels weren't compared, SiGe among them. The channel's gap, which the barrier for electrons subtracts, is unchecked, as are the density, the permittivity and the bonds.", "properties": {}}, "known_limit": "Where our DFT code holds a lanthanide's 4f shell in the core, it uses pslibrary's PAW files with an added f projector. That projector was set by agreement with VASP, so a repeat in VASP isn't wholly independent.", "caveats": ["The potential feels no long-range field, and it sets where the ions near the interface end up, and so the interface's dipole. Melting eight pairs again in r²SCAN moved their mean barriers by up to 0.7 eV, and the standard errors leave that out.", "A stack has a gap if r²SCAN gives it over 0.3 eV at its one k-point. The others are averaged in, and the mean is unsound if they are the majority.", "The learned potential treated Nd as La. DFT has Nd with its 4f shell in the core, so the edges leave out any 4f levels.", "By our own rule, a cell is partly crystallised if its cations' strongest Bragg peak is over half a perfect crystal's. Glassy ones have 0.15 to 0.4 of it, and some lie between.", "The hybrid's gaps of these glasses can miss those of real films by about 2 eV either way. Silica's is 9.9 eV against a measured 8.9 (Afanas'ev and Stesmans, 2000)."], "this_stack": {"electron_barrier_ev": 1.88, "hole_barrier_ev": 2.585, "r2scan_gap_at_one_k_point_ev": 1.849}, "mean_of_all_stacks": {"electron_barrier_ev": 1.884, "hole_barrier_ev": 2.581, "percent_with_a_gap": 100.0}, "partly_crystallised": false, "strongest_bragg_peak_of_the_cations": 0.208, "mean_atom_of_the_channel_faces": {"bonds_to_insulator_anions": 2.188, "bonds_to_insulator_cations": 0.25, "bonds_along_the_face": 0.0, "share_with_under_four_bonds": 0.0}, "largest_force_left_ev_angstrom": 0.165, "quench_ps": 14.1, "structure_from_learned_potential": {"lattice_angstrom": [[11.771, 0.0, 0.0], [0.0, 11.771, 0.0], [0.0, 0.0, 33.512]], "sites_fractional": [["Al", 0.006, 0.0014, 0.4528], ["In", 0.2731, 0.2889, 0.437], ["Al", 0.0214, 0.5105, 0.4403], ["In", 0.2216, 0.7166, 0.4313], ["Al", 0.5158, 0.0098, 0.4323], ["In", 0.7209, 0.2221, 0.4432], ["Al", 0.4907, 0.5014, 0.4407], ["In", 0.7756, 0.7845, 0.443], ["As", 0.1154, 0.3792, 0.3934], ["As", 0.3855, 0.1348, 0.3946], ["As", 0.1026, 0.8726, 0.395], ["As", 0.3896, 0.6258, 0.3937], ["As", 0.6134, 0.3746, 0.3976], ["As", 0.8901, 0.1258, 0.4015], ["As", 0.6237, 0.8734, 0.3934], ["As", 0.8829, 0.627, 0.3992], ["Al", 0.9969, 0.2474, 0.3526], ["In", 0.2454, 0.996, 0.353], ["Al", 0.9976, 0.7492, 0.351], ["In", 0.2524, 0.5017, 0.3494], ["Al", 0.5024, 0.2545, 0.3505], ["In", 0.7591, 0.0076, 0.3517], ["Al", 0.5029, 0.7519, 0.3504], ["In", 0.7491, 0.4998, 0.3525], ["As", 0.1142, 0.125, 0.3073], ["As", 0.3858, 0.375, 0.3073], ["As", 0.1142, 0.625, 0.3073], ["As", 0.3858, 0.875, 0.3073], ["As", 0.6142, 0.125, 0.3073], ["As", 0.8858, 0.375, 0.3073], ["As", 0.6142, 0.625, 0.3073], ["As", 0.8858, 0.875, 0.3073], ["Al", 0.0, 0.0, 0.2634], ["In", 0.25, 0.25, 0.2634], ["Al", 0.0, 0.5, 0.2634], ["In", 0.25, 0.75, 0.2634], ["Al", 0.5, 0.0, 0.2634], ["In", 0.75, 0.25, 0.2634], ["Al", 0.5, 0.5, 0.2634], ["In", 0.75, 0.75, 0.2634], ["As", 0.1142, 0.375, 0.2195], ["As", 0.3858, 0.125, 0.2195], ["As", 0.1142, 0.875, 0.2195], ["As", 0.3858, 0.625, 0.2195], ["As", 0.6142, 0.375, 0.2195], ["As", 0.8858, 0.125, 0.2195], ["As", 0.6142, 0.875, 0.2195], ["As", 0.8858, 0.625, 0.2195], ["Al", 0.0, 0.25, 0.1756], ["In", 0.25, 0.0, 0.1756], ["Al", 0.0, 0.75, 0.1756], ["In", 0.25, 0.5, 0.1756], ["Al", 0.5, 0.25, 0.1756], ["In", 0.75, 0.0, 0.1756], ["Al", 0.5, 0.75, 0.1756], ["In", 0.75, 0.5, 0.1756], ["As", 0.1142, 0.125, 0.1317], ["As", 0.3858, 0.375, 0.1317], ["As", 0.1142, 0.625, 0.1317], ["As", 0.3858, 0.875, 0.1317], ["As", 0.6142, 0.125, 0.1317], ["As", 0.8858, 0.375, 0.1317], ["As", 0.6142, 0.625, 0.1317], ["As", 0.8858, 0.875, 0.1317], ["Al", 0.9962, 0.0016, 0.0888], ["In", 0.2523, 0.2519, 0.0875], ["Al", 0.998, 0.4963, 0.0882], ["In", 0.2604, 0.7402, 0.0881], ["Al", 0.5087, 0.9976, 0.0878], ["In", 0.7534, 0.247, 0.084], ["Al", 0.4991, 0.5005, 0.0858], ["In", 0.7546, 0.7447, 0.0878], ["As", 0.1033, 0.3638, 0.0428], ["As", 0.4038, 0.1333, 0.0442], ["As", 0.1104, 0.8664, 0.0507], ["As", 0.3827, 0.6219, 0.0366], ["As", 0.621, 0.3838, 0.0426], ["As", 0.8915, 0.1101, 0.0365], ["As", 0.6257, 0.8754, 0.0421], ["As", 0.8828, 0.6118, 0.0445], ["Al", 0.0318, 0.2144, 0.9938], ["In", 0.2417, 0.0104, 0.0192], ["Al", 0.0082, 0.7346, 0.0054], ["In", 0.213, 0.4999, 0.9967], ["Al", 0.486, 0.2876, 0.9978], ["In", 0.7982, 0.9398, 0.9939], ["Al", 0.534, 0.7368, 0.9976], ["In", 0.7289, 0.5243, 0.9913], ["O", 0.4013, 0.5936, 0.915], ["Nd", 0.1213, 0.1332, 0.5283], ["O", 0.2329, 0.6278, 0.834], ["O", 0.6627, 0.1242, 0.5493], ["Nd", 0.5298, 0.6515, 0.759], ["Al", 0.2969, 0.5643, 0.677], ["O", 0.6707, 0.6141, 0.7057], ["O", 0.6347, 0.1569, 0.7064], ["O", 0.4117, 0.9927, 0.8161], ["Nd", 0.3141, 0.8383, 0.6614], ["O", 0.9945, 0.3608, 0.8647], ["Nd", 0.3972, 0.5039, 0.8386], ["O", 0.338, 0.7754, 0.5679], ["O", 0.1538, 0.823, 0.8939], ["O", 0.5626, 0.0788, 0.8684], ["Nd", 0.0537, 0.7797, 0.5143], ["O", 0.9876, 0.2784, 0.9499], ["Al", 0.5763, 0.3176, 0.9214], ["Al", 0.6669, 0.0576, 0.5967], ["Nd", 0.0752, 0.5223, 0.825], ["O", 0.132, 0.6481, 0.5631], ["Al", 0.6074, 0.3446, 0.797], ["O", 0.2418, 0.3649, 0.8384], ["O", 0.6622, 0.4179, 0.9446], ["Nd", 0.8, 0.9811, 0.5197], ["O", 0.6019, 0.9306, 0.5831], ["Al", 0.3734, 0.4525, 0.9323], ["O", 0.2121, 0.6822, 0.6882], ["O", 0.0863, 0.0521, 0.9062], ["O", 0.1671, 0.8328, 0.6183], ["Al", 0.7434, 0.5504, 0.8259], ["Al", 0.5288, 0.1347, 0.6702], ["Nd", 0.7313, 0.0369, 0.7539], ["O", 0.6023, 0.1618, 0.6258], ["O", 0.4455, 0.8273, 0.7313], ["O", 0.2814, 0.9471, 0.9598], ["Al", 0.7742, 0.9594, 0.8937], ["Al", 0.8922, 0.4596, 0.6402], ["O", 0.2021, 0.9488, 0.7757], ["O", 0.8692, 0.5324, 0.9485], ["O", 0.4526, 0.8765, 0.882], ["O", 0.4685, 0.698, 0.8278], ["O", 0.5155, 0.7899, 0.6516], ["O", 0.4673, 0.8095, 0.9589], ["Al", 0.0679, 0.2586, 0.6135], ["Nd", 0.1383, 0.2817, 0.9013], ["O", 0.6807, 0.9019, 0.7062], ["O", 0.3944, 0.2037, 0.6675], ["O", 0.8973, 0.8553, 0.5587], ["Al", 0.0455, 0.9267, 0.8827], ["O", 0.448, 0.3637, 0.8976], ["Nd", 0.2982, 0.8106, 0.834], ["O", 0.6153, 0.3965, 0.7474], ["O", 0.1547, 0.0056, 0.4697], ["O", 0.3184, 0.5112, 0.5428], ["O", 0.4416, 0.294, 0.5414], ["O", 0.6081, 0.0897, 0.4628], ["O", 0.3934, 0.4116, 0.4641], ["Nd", 0.4933, 0.0045, 0.9392], ["Al", 0.5474, 0.9412, 0.8422], ["O", 0.2601, 0.7917, 0.4868], ["O", 0.7419, 0.6519, 0.7858], ["Nd", 0.586, 0.5663, 0.6459], ["O", 0.677, 0.8687, 0.8672], ["Nd", 0.413, 0.3664, 0.7306], ["Nd", 0.7917, 0.4722, 0.7339], ["O", 0.0345, 0.9417, 0.8312], ["Al", 0.254, 0.9104, 0.5758], ["O", 0.2899, 0.5794, 0.6224], ["O", 0.2214, 0.4464, 0.9341], ["O", 0.1515, 0.1313, 0.9803], ["O", 0.8446, 0.4507, 0.8051], ["Nd", 0.5059, 0.7385, 0.5145], ["O", 0.9133, 0.8101, 0.9749], ["O", 0.5068, 0.4144, 0.614], ["Nd", 0.4848, 0.107, 0.5217], ["O", 0.1782, 0.2084, 0.6447], ["O", 0.8044, 0.077, 0.862], ["Nd", 0.8096, 0.7565, 0.6969], ["Al", 0.2801, 0.6346, 0.5725], ["Nd", 0.0452, 0.9481, 0.7215], ["O", 0.3154, 0.0003, 0.5329], ["Nd", 0.2745, 0.7492, 0.9426], ["O", 0.9754, 0.3315, 0.6464], ["O", 0.5651, 0.5843, 0.4747], ["O", 0.0224, 0.1099, 0.7679], ["O", 0.0776, 0.354, 0.7782], ["Al", 0.2831, 0.9377, 0.4855], ["O", 0.1763, 0.1555, 0.8279], ["O", 0.6145, 0.4724, 0.8252], ["O", 0.4258, 0.9519, 0.4683], ["O", 0.1134, 0.6636, 0.9764], ["O", 0.5374, 0.21, 0.9566], ["O", 0.8031, 0.0481, 0.6153], ["O", 0.7021, 0.3145, 0.4956], ["Nd", 0.5743, 0.7056, 0.8986], ["Nd", 0.8402, 0.8061, 0.8189], ["O", 0.4708, 0.0009, 0.6819], ["O", 0.4678, 0.2945, 0.8023], ["O", 0.3999, 0.3959, 0.9798], ["O", 0.9779, 0.8243, 0.6682], ["Nd", 0.9868, 0.9642, 0.6128], ["O", 0.8766, 0.8827, 0.7535], ["O", 0.6311, 0.9485, 0.7967], ["O", 0.9021, 0.878, 0.892], ["Al", 0.3491, 0.3869, 0.5146], ["O", 0.5802, 0.6941, 0.5749], ["Al", 0.11, 0.0396, 0.8036], ["O", 0.6994, 0.2231, 0.8063], ["Nd", 0.9125, 0.2622, 0.8049], ["O", 0.9709, 0.0923, 0.6819], ["Nd", 0.7622, 0.4914, 0.4831], ["O", 0.2351, 0.2933, 0.4988], ["O", 0.7327, 0.7478, 0.6305], ["O", 0.1397, 0.3445, 0.5792], ["O", 0.267, 0.2304, 0.7549], ["O", 0.2339, 0.0132, 0.693], ["O", 0.7535, 0.6243, 0.8719], ["O", 0.3927, 0.5159, 0.7706], ["O", 0.0115, 0.1481, 0.5859], ["O", 0.4396, 0.5609, 0.6916], ["O", 0.2519, 0.4229, 0.683], ["O", 0.1154, 0.6039, 0.4636], ["Al", 0.5418, 0.8753, 0.6948], ["Nd", 0.8407, 0.3705, 0.9151], ["Nd", 0.9282, 0.6842, 0.9142], ["Nd", 0.3882, 0.1766, 0.8506], ["O", 0.8789, 0.2873, 0.7304], ["O", 0.9533, 0.428, 0.476], ["Nd", 0.3651, 0.0272, 0.75], ["O", 0.9141, 0.8833, 0.4667], ["O", 0.1167, 0.9416, 0.5541], ["O", 0.7196, 0.4982, 0.5483], ["Nd", 0.0527, 0.4835, 0.5364], ["Al", 0.2827, 0.1036, 0.6537], ["Nd", 0.0708, 0.6662, 0.638], ["Al", 0.1954, 0.28, 0.7979], ["Nd", 0.6379, 0.3362, 0.5698], ["O", 0.9554, 0.0851, 0.4947], ["O", 0.3079, 0.1359, 0.912], ["Nd", 0.3224, 0.3652, 0.6157], ["O", 0.6776, 0.2739, 0.8864], ["O", 0.9178, 0.631, 0.5159], ["O", 0.9685, 0.6708, 0.8444], ["Nd", 0.0777, 0.2589, 0.7114], ["O", 0.9394, 0.5369, 0.5983], ["O", 0.6939, 0.8045, 0.4996], ["O", 0.306, 0.0092, 0.6137], ["Al", 0.6046, 0.8047, 0.6099], ["Nd", 0.7973, 0.6736, 0.567], ["O", 0.9142, 0.5582, 0.6799], ["Al", 0.2037, 0.0559, 0.9369], ["O", 0.6359, 0.6625, 0.9707], ["Nd", 0.8034, 0.2015, 0.6654], ["Al", 0.6841, 0.1587, 0.8547], ["O", 0.7101, 0.9759, 0.9408], ["O", 0.7532, 0.4024, 0.6412]]}, "structure_after_r2scan": {"lattice_angstrom": [[11.771, 0.0, 0.0], [0.0, 11.771, 0.0], [0.0, 0.0, 33.512]], "sites_fractional": [["Al", 0.9972, 0.0084, 0.4573], ["In", 0.2712, 0.2885, 0.4387], ["Al", 0.0184, 0.5109, 0.4451], ["In", 0.215, 0.7185, 0.4351], ["Al", 0.5077, 0.01, 0.4333], ["In", 0.7138, 0.2264, 0.4459], ["Al", 0.4903, 0.5045, 0.4447], ["In", 0.7735, 0.7887, 0.4452], ["As", 0.113, 0.3819, 0.396], ["As", 0.3803, 0.1357, 0.3945], ["As", 0.0978, 0.8733, 0.3967], ["As", 0.3873, 0.6304, 0.3973], ["As", 0.6083, 0.3768, 0.399], ["As", 0.886, 0.1306, 0.4041], ["As", 0.6205, 0.8739, 0.395], ["As", 0.8805, 0.6275, 0.4022], ["Al", 0.9969, 0.2485, 0.3538], ["In", 0.2421, 0.9933, 0.3536], ["Al", 0.9968, 0.7484, 0.3521], ["In", 0.2534, 0.5029, 0.3515], ["Al", 0.5009, 0.2544, 0.3513], ["In", 0.7588, 0.0078, 0.3533], ["Al", 0.5014, 0.7511, 0.3514], ["In", 0.7485, 0.4996, 0.3542], ["As", 0.1142, 0.125, 0.3073], ["As", 0.3858, 0.375, 0.3073], ["As", 0.1142, 0.625, 0.3073], ["As", 0.3858, 0.875, 0.3073], ["As", 0.6142, 0.125, 0.3073], ["As", 0.8858, 0.375, 0.3073], ["As", 0.6142, 0.625, 0.3073], ["As", 0.8858, 0.875, 0.3073], ["Al", 0.0, 0.0, 0.2634], ["In", 0.25, 0.25, 0.2634], ["Al", 0.0, 0.5, 0.2634], ["In", 0.25, 0.75, 0.2634], ["Al", 0.5, 0.0, 0.2634], ["In", 0.75, 0.25, 0.2634], ["Al", 0.5, 0.5, 0.2634], ["In", 0.75, 0.75, 0.2634], ["As", 0.1142, 0.375, 0.2195], ["As", 0.3858, 0.125, 0.2195], ["As", 0.1142, 0.875, 0.2195], ["As", 0.3858, 0.625, 0.2195], ["As", 0.6142, 0.375, 0.2195], ["As", 0.8858, 0.125, 0.2195], ["As", 0.6142, 0.875, 0.2195], ["As", 0.8858, 0.625, 0.2195], ["Al", 0.0, 0.25, 0.1756], ["In", 0.25, 0.0, 0.1756], ["Al", 0.0, 0.75, 0.1756], ["In", 0.25, 0.5, 0.1756], ["Al", 0.5, 0.25, 0.1756], ["In", 0.75, 0.0, 0.1756], ["Al", 0.5, 0.75, 0.1756], ["In", 0.75, 0.5, 0.1756], ["As", 0.1142, 0.125, 0.1317], ["As", 0.3858, 0.375, 0.1317], ["As", 0.1142, 0.625, 0.1317], ["As", 0.3858, 0.875, 0.1317], ["As", 0.6142, 0.125, 0.1317], ["As", 0.8858, 0.375, 0.1317], ["As", 0.6142, 0.625, 0.1317], ["As", 0.8858, 0.875, 0.1317], ["Al", 0.9962, 0.0007, 0.0876], ["In", 0.2523, 0.2518, 0.0874], ["Al", 0.9982, 0.4964, 0.0871], ["In", 0.2609, 0.7402, 0.0865], ["Al", 0.5091, 0.9975, 0.0865], ["In", 0.7529, 0.2469, 0.0837], ["Al", 0.4993, 0.5005, 0.0849], ["In", 0.7558, 0.7441, 0.0865], ["As", 0.1054, 0.3638, 0.0421], ["As", 0.4052, 0.1365, 0.0436], ["As", 0.1092, 0.8656, 0.0489], ["As", 0.3881, 0.6227, 0.0345], ["As", 0.6194, 0.382, 0.0416], ["As", 0.8879, 0.1087, 0.0355], ["As", 0.6255, 0.8727, 0.0395], ["As", 0.8839, 0.6118, 0.0422], ["Al", 0.0336, 0.2113, 0.9947], ["In", 0.246, 0.0084, 0.0186], ["Al", 0.0098, 0.7347, 0.0015], ["In", 0.2192, 0.498, 0.9955], ["Al", 0.485, 0.2875, 0.9948], ["In", 0.7921, 0.9404, 0.9893], ["Al", 0.5418, 0.7369, 0.9912], ["In", 0.727, 0.5225, 0.9894], ["O", 0.3887, 0.5951, 0.9114], ["Nd", 0.116, 0.1345, 0.5308], ["O", 0.2132, 0.6231, 0.8315], ["O", 0.6453, 0.1219, 0.5493], ["Nd", 0.5184, 0.6436, 0.7559], ["Al", 0.2991, 0.573, 0.6776], ["O", 0.6682, 0.613, 0.7082], ["O", 0.6548, 0.1491, 0.7049], ["O", 0.3793, 0.0027, 0.8207], ["Nd", 0.3176, 0.8473, 0.6628], ["O", 0.9783, 0.3517, 0.8649], ["Nd", 0.3788, 0.506, 0.8347], ["O", 0.3391, 0.7792, 0.568], ["O", 0.1632, 0.8322, 0.891], ["O", 0.5514, 0.0923, 0.8654], ["Nd", 0.0436, 0.7821, 0.5173], ["O", 0.988, 0.2711, 0.9503], ["Al", 0.574, 0.3186, 0.919], ["Al", 0.6641, 0.0629, 0.5973], ["Nd", 0.0547, 0.5153, 0.8292], ["O", 0.1268, 0.6579, 0.566], ["Al", 0.5939, 0.351, 0.7924], ["O", 0.2309, 0.3632, 0.8401], ["O", 0.6616, 0.4096, 0.9459], ["Nd", 0.795, 0.9765, 0.5255], ["O", 0.6154, 0.9271, 0.5875], ["Al", 0.3687, 0.4512, 0.9289], ["O", 0.2152, 0.6911, 0.6888], ["O", 0.0788, 0.05, 0.9074], ["O", 0.1678, 0.8406, 0.6204], ["Al", 0.7338, 0.5598, 0.8213], ["Al", 0.5369, 0.1373, 0.6724], ["Nd", 0.725, 0.0336, 0.7538], ["O", 0.607, 0.1692, 0.6273], ["O", 0.4371, 0.8251, 0.7313], ["O", 0.2853, 0.949, 0.9583], ["Al", 0.765, 0.9664, 0.8864], ["Al", 0.9001, 0.4649, 0.6468], ["O", 0.1951, 0.942, 0.7751], ["O", 0.8685, 0.5244, 0.9463], ["O", 0.4528, 0.886, 0.879], ["O", 0.4495, 0.6992, 0.8267], ["O", 0.5141, 0.7911, 0.6534], ["O", 0.4678, 0.8072, 0.9537], ["Al", 0.0749, 0.2614, 0.6169], ["Nd", 0.1309, 0.2762, 0.9004], ["O", 0.6793, 0.8895, 0.7112], ["O", 0.4024, 0.2072, 0.6718], ["O", 0.894, 0.8501, 0.5638], ["Al", 0.0413, 0.9247, 0.8826], ["O", 0.4477, 0.3672, 0.8941], ["Nd", 0.275, 0.8087, 0.8315], ["O", 0.5993, 0.3896, 0.7415], ["O", 0.1467, 0.0173, 0.4716], ["O", 0.3057, 0.5111, 0.545], ["O", 0.4391, 0.2992, 0.543], ["O", 0.5962, 0.0965, 0.4628], ["O", 0.3878, 0.416, 0.4665], ["Nd", 0.4857, 0.0063, 0.9339], ["Al", 0.5282, 0.9586, 0.8375], ["O", 0.239, 0.8012, 0.4898], ["O", 0.7507, 0.6642, 0.783], ["Nd", 0.5906, 0.5655, 0.6477], ["O", 0.6727, 0.8848, 0.8542], ["Nd", 0.3976, 0.3648, 0.7299], ["Nd", 0.7804, 0.465, 0.732], ["O", 0.0345, 0.9364, 0.8308], ["Al", 0.2514, 0.9156, 0.5779], ["O", 0.2858, 0.5838, 0.6231], ["O", 0.2183, 0.4336, 0.9331], ["O", 0.1512, 0.1264, 0.9811], ["O", 0.8358, 0.4564, 0.8028], ["Nd", 0.516, 0.7393, 0.5197], ["O", 0.9088, 0.8081, 0.9723], ["O", 0.5067, 0.4172, 0.6157], ["Nd", 0.4736, 0.1161, 0.5187], ["O", 0.1872, 0.2174, 0.6484], ["O", 0.796, 0.0857, 0.855], ["Nd", 0.8118, 0.7498, 0.7027], ["Al", 0.2753, 0.6405, 0.5734], ["Nd", 0.0437, 0.9519, 0.7208], ["O", 0.3073, 0.0114, 0.5349], ["Nd", 0.2708, 0.7517, 0.9406], ["O", 0.9801, 0.3336, 0.6498], ["O", 0.5671, 0.5844, 0.4796], ["O", 0.0194, 0.1114, 0.768], ["O", 0.0651, 0.3577, 0.7799], ["Al", 0.2727, 0.9447, 0.4879], ["O", 0.1679, 0.1567, 0.8286], ["O", 0.6015, 0.4883, 0.8153], ["O", 0.415, 0.9576, 0.47], ["O", 0.1266, 0.6671, 0.9776], ["O", 0.5312, 0.208, 0.953], ["O", 0.8066, 0.0613, 0.6106], ["O", 0.6941, 0.3177, 0.4984], ["Nd", 0.547, 0.7152, 0.8893], ["Nd", 0.8501, 0.8059, 0.8186], ["O", 0.4787, 0.0035, 0.6852], ["O", 0.4556, 0.3027, 0.8015], ["O", 0.403, 0.4, 0.977], ["O", 0.9744, 0.8285, 0.6701], ["Nd", 0.9843, 0.9656, 0.6135], ["O", 0.8794, 0.8853, 0.755], ["O", 0.5727, 0.986, 0.7866], ["O", 0.8926, 0.8837, 0.8886], ["Al", 0.3422, 0.3881, 0.5166], ["O", 0.59, 0.6918, 0.579], ["Al", 0.107, 0.0384, 0.8032], ["O", 0.6909, 0.2354, 0.8033], ["Nd", 0.8996, 0.2652, 0.8028], ["O", 0.9731, 0.0946, 0.6818], ["Nd", 0.7638, 0.4928, 0.4908], ["O", 0.237, 0.2837, 0.5009], ["O", 0.7347, 0.7395, 0.6365], ["O", 0.1392, 0.3498, 0.5813], ["O", 0.2541, 0.2373, 0.7549], ["O", 0.2379, 0.0134, 0.6949], ["O", 0.7213, 0.6352, 0.8676], ["O", 0.3775, 0.5186, 0.7682], ["O", 0.0234, 0.147, 0.5907], ["O", 0.4417, 0.5688, 0.6916], ["O", 0.257, 0.4307, 0.683], ["O", 0.1104, 0.6063, 0.4686], ["Al", 0.5419, 0.8731, 0.6972], ["Nd", 0.8419, 0.3566, 0.9177], ["Nd", 0.86, 0.6879, 0.9141], ["Nd", 0.3736, 0.1849, 0.8492], ["O", 0.8745, 0.2852, 0.7306], ["O", 0.9543, 0.4293, 0.482], ["Nd", 0.3708, 0.012, 0.7527], ["O", 0.9102, 0.8859, 0.471], ["O", 0.1125, 0.9423, 0.556], ["O", 0.7234, 0.4924, 0.5557], ["Nd", 0.0527, 0.4919, 0.541], ["Al", 0.2882, 0.1086, 0.6569], ["Nd", 0.0739, 0.6783, 0.641], ["Al", 0.1827, 0.2822, 0.7984], ["Nd", 0.6235, 0.3316, 0.5697], ["O", 0.9458, 0.0863, 0.5001], ["O", 0.2975, 0.1418, 0.9108], ["Nd", 0.3192, 0.3764, 0.618], ["O", 0.6795, 0.2793, 0.8847], ["O", 0.9104, 0.6307, 0.52], ["O", 0.9492, 0.6634, 0.8512], ["Nd", 0.0707, 0.2546, 0.7139], ["O", 0.9439, 0.5428, 0.6043], ["O", 0.6883, 0.8156, 0.5013], ["O", 0.3096, 0.0124, 0.6165], ["Al", 0.6122, 0.8029, 0.6143], ["Nd", 0.8027, 0.6659, 0.5744], ["O", 0.9199, 0.5634, 0.6867], ["Al", 0.2003, 0.0549, 0.9363], ["O", 0.6494, 0.6684, 0.9638], ["Nd", 0.8083, 0.2062, 0.6646], ["Al", 0.6746, 0.1698, 0.8509], ["O", 0.7012, 0.9723, 0.9344], ["O", 0.7603, 0.4111, 0.6531]]}, "definitions": "The barrier for holes is the channel's valence edge less the insulator's, and that for electrons is the insulator's conduction edge less the channel's. By our own rule, the glass's valence edge passes over one filled level for every 20 anions, which in oxides usually puts it 0.2 to 0.7 eV under the highest, and with nitrogen can put it further. Its conduction edge passes over up to as many empty levels that are spread over fewer than ten atoms.", "run_times": ["r²SCAN and HSE06 on the channel's crystal in our DFT code (8 atoms): 322 s on 16 vCPUs (Intel Xeon).", "melt, quench and vibrations of the glass with PET-MAD, 6 runs (100 atoms): 2,372 to 2,527 s each on 4 vCPUs (AMD EPYC).", "r²SCAN relaxation of the glass in our DFT code, 6 runs (100 atoms): 138 to 593 s each on 16 vCPUs (AMD EPYC, Intel Xeon).", "levels of the glass in our DFT code, once with HSE06 and twice with dielectric-dependent PBE0, 6 runs (100 atoms): 225 to 535 s each on 16 vCPUs (AMD EPYC, Intel Xeon).", "melt and quench of the insulator on the channel with PET-MAD, 10 runs (245 atoms): 503 to 3,992 s each on 16 vCPUs (AMD EPYC, Intel Xeon).", "r²SCAN relaxation of the stack in our DFT code, 10 runs (245 atoms): 330 to 932 s each on 16 vCPUs (Intel Xeon)."]}